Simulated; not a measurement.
{"formula": "Ba3Gd(BO3)3", "space_group": "R-3", "property": "refractive index and optical absorption", "method": {"name": "r²SCAN by independent particles, moved to HSE06's gap, without excitons, local fields, phonons or spin–orbit coupling", "program": "dft", "known_error": "We have no test on magnets, and in our tests on 54 other crystals with direct gaps over 1.2 eV, it missed the refractive index measured below the gap by 3% on average."}, "notes": ["In a magnet one shift for all transitions is crude, and those within an ion's own shell, which colour many such crystals, are missing. r²SCAN misplaces the f levels of Gd, so the transitions from or to them are unreliable.", "The onsets share the error of HSE06's gap. In our tests on 19 crystals other than halides to which it gave over 6 eV, HSE06 missed the measured gap, mostly an edge of absorption, by 0.65 eV on average, and was usually too narrow.", "Coordinates of k are in the reciprocal axes of the conventional cell.", "The remaining notes are on the crystal's structure and ground state.", "The gap in r²SCAN is typically 20 to 30% too narrow, by our tests.", "r²SCAN can choose the wrong magnetic order, or give one to a crystal that really has none."], "caution": "The crystal's structure or ground state is in some doubt; see the notes after the results.", "structure": {"cell": {"a": 12.946, "c": 9.634}, "sites": [["Ba", "18f", 0.0403, 0.4679, 0.3092], ["Gd", "3a", 0, 0, 0], ["Gd", "3b", 0, 0, 0.5], ["B", "18f", 0.0576, 0.1956, 0.2361], ["O", "18f", 0.0067, 0.2591, 0.1875], ["O", "18f", 0.0409, 0.8815, 0.1475], ["O", "18f", 0.0532, 0.1694, 0.3766]], "relaxed_in": "r²SCAN", "starting_structure": "a guess, made by putting other elements into another crystal's structure, and relaxing or resizing it with learned potentials"}, "values": {"refractive_index_at_long_wavelengths": 1.74, "electronic_permittivity": 3.01, "refractive_index_at_589_nm": 1.75, "refractive_index_at_589_nm_by_polarisation": {"across c": 1.75, "along c": 1.76}, "birefringence_at_long_wavelengths": 0.01, "birefringence_at_589_nm": 0.011, "abbe_number": 64, "onset_of_direct_absorption_at_1_per_μm_eV": 6.55, "onset_above_band_gap_eV": 0.24, "onset_of_direct_absorption_at_10_per_μm_eV": 7.69, "direct_absorption_at_589_nm_per_μm": 0, "efficiency_of_an_ideal_solar_cell_0.5_μm_thick_by_direct_absorption_percent": 0.0}, "ground_state": {"method": "r²SCAN", "program": "dft", "energy_above_hull_meV_per_atom": 0, "magnetic_order": "ferromagnetic", "kind_of_order_is_decided_in_this_method": false}, "notes_on_the_results": {"notes": ["Every transition is moved up by 1.76 eV, which makes the least direct gap 6.33 eV, as in HSE06. That is also its band gap, to within 0.02 eV.", "The transition across r²SCAN's least direct gap, at a point near k = (0.57, −0.54, 0.2), is forbidden or nearly so: its Kane energy 2|p|²/m is under 0.01 eV. The first transition at that point whose mean Kane energy is 1 eV or more lies 1.82 eV higher.", "The polarisations' onsets lie close together: their spread, from where one reaches 1 per μm to where all do, is 0.06 eV.", "Up to 13 eV, the mean ε₂, smoothed by 0.1 eV, has a peak of 4.1 at 10.9 eV.", "The remaining notes are on the crystal's structure and ground state.", "The magnetic order is undecided, since the lowest states are too close to rank with confidence."]}, "run_times": {"this_property": ["HSE06 single point with band energies (32 atoms, 3×3×3 k-mesh, bands at 5 k-points, spin-polarised): 3.1 min on 16 vCPUs (Intel Xeon).", "r²SCAN single point with independent-particle optics (32 atoms, 128 k-points, 271 bands, k·p interpolation between the k-points, spin-polarised): 4.1 min on 16 vCPUs (Intel Xeon).", "r²SCAN single point with independent-particle optics (32 atoms, 128 k-points, 1 k-point for the optics, 116 empty bands, spin-polarised): 2.4 min on 16 vCPUs (Intel Xeon).", "Together these used 2.6 vCPU-hours."]}}